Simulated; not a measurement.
{"formula": "CrSnS2", "space_group": "P2_1/m", "property": "relaxed structure and formation energy", "method": {"name": "r²SCAN+rVV10", "program": "dft"}, "notes": ["A learned potential took the relaxation's first steps, and DFT finished it. No distortion of lower symmetry was looked for, except any that an order of spins or orbitals brings, so the crystal may be unstable against one.", "The values with spin–orbit coupling rest on a further run, with no atom moved and the spins started along c. All the others leave it out.", "The hull is built from a list of measured and predicted phases of these elements, in the same method. Most of those were relaxed by a learned potential and then loosely by DFT, which in a few left the potential's cell as it was.", "In our tests the cohesive energies of 22 transition metals missed by 0.4 eV per atom on average, and a compound carries its elements' errors in proportion.", "The states at the Fermi level are averaged over about 0.1 eV.", "A label such as S1 counts that element's sites, in the structure's order.", "Without a U, r²SCAN+rVV10 can turn an insulating sulfide or selenide with moments into a metal, as r²SCAN did GaV₄S₈ in our tests, though most such metals had no gap in HSE06 either.", "r²SCAN+rVV10 can give a metal moments that are too large, or that the real one lacks, and can choose the wrong order."], "caution": "Some of these results are doubtful; see the notes after them.", "structure": {"cell": {"a": 5.897, "b": 3.452, "c": 8.308, "beta": 103.61}, "sites": [["Cr", "2e", 0.2432, 0.25, 0.0013], ["Sn", "2e", 0.7481, 0.25, 0.4956], ["S", "2e", 0.6378, 0.25, 0.1573], ["S", "2e", 0.859, 0.25, 0.8323]], "relaxed_in": "r²SCAN+rVV10", "before_relaxation": {"source": "a calculated one from the Alexandria database", "space_group": "P3m1", "cell": {"a": 3.442, "c": 8.085}, "sites": [["Cr", "1a", 0, 0, 0], ["Sn", "1b", "1/3", "2/3", 0.4932], ["S", "1b", "1/3", "2/3", 0.1642], ["S", "1c", "2/3", "1/3", 0.8401]]}}, "values": {"formation_energy_eV_per_atom": -0.76, "energy_above_hull_meV_per_atom": 33, "cohesive_energy_eV_per_atom": 4.1, "band_gap_eV": 0.0, "states_at_fermi_level_per_eV_per_atom": 0.21, "unenhanced_sommerfeld_coefficient_mJ_per_K2_per_mol_of_atoms": 0.5, "density_g_per_cm3": 4.75, "volume_Å3_per_atom": 20.54, "magnetic_order": "antiferromagnetic", "kind_of_order_is_decided_in_this_method": true, "net_moment_μB_per_formula_unit": 0.0, "formation_energy_with_spin_orbit_eV_per_atom": -0.757, "band_gap_with_spin_orbit_eV": 0.0, "states_at_fermi_level_with_spin_orbit_per_eV_per_atom": 0.22, "dimensions_of_bonding": 3, "is_polar": false, "nearest_neighbours_Å": {"Cr–S": 2.37, "Sn–S": 2.72}, "neighbours": {"Cr": "6 S (1 at 2.37 and 5 at 2.38 Å) [CrS₆ octahedron, angles 86 to 93°]", "Sn": "2 S at 2.72 and 2.73 Å (180° apart) and 6 Sn (2 at 3.41, 2 at 3.42 and 2 at 3.45 Å)", "S1": "3 Cr at 2.38 Å and 1 Sn at 2.73 Å", "S2": "3 Cr (1 at 2.37 and 2 at 2.38 Å) and 1 Sn at 2.72 Å"}, "shortest_distances_of_other_pairs_Å": {"Cr–Cr": 3.34}, "lowest_mixture_of_other_formulas": [{"formula": "Cr2S3", "space_group": "R-3", "share_of_atoms": 0.625, "formation_energy_eV_per_atom": -1.059, "structure_is_from": "the Materials Project"}, {"formula": "SnS", "space_group": "Pnma", "share_of_atoms": 0.25, "formation_energy_eV_per_atom": -0.522, "structure_is_from": "the Materials Project"}, {"formula": "Sn", "share_of_atoms": 0.125}], "energy_above_that_mixture_meV_per_atom": 33}, "notes_on_the_results": {"notes": ["The crystal's relaxation began in space group P3m1 with 4 atoms in the primitive cell, and didn't keep that symmetry.", "Through its 6 S, Cr shares edges with 6 Cr. That count leaves out Sn.", "The formation energy is relative to antiferromagnetic bcc Cr, grey Sn and orthorhombic S₈.", "Another structure of this formula, one from Alexandria in space group R-3m, lies 1 meV per atom above the crystal, which counts as a tie, and has nearly the same volume.", "The pattern of the opposed spins is in doubt, since the order that was lowest in rougher runs seems to lack a change of structure by which the ground state gained.", "Against the structure on which the magnetic orders were first compared, the lowest one's relaxation strains the crystal by up to 13.8% and shifts atoms by up to 0.75 Å."], "on_the_method": {"known_error": "On compounds with a large volume per atom in our tests, it missed measured formation enthalpies by 0.06 eV per atom and volumes by 1.7% on average. Its competing phases and elements may have used any of our builds. Put on one zero, their energies agreed within 0.13 meV per atom in nine of ten, but about one magnetic run in fifty ended in another state."}}, "run_times": {"relaxation_and_ground_state": ["The learned potential PET-OMat, first guess at the structure, which DFT may not use (4 atoms): 10 s on 4 vCPUs (Intel Xeon).", "r²SCAN+rVV10 single point, 6 runs: from 6 s (4 atoms, 144 k-points, spin-polarised) to 11 s (8 atoms, 288 k-points, spin-polarised, light settings) on 4 vCPUs (Intel Xeon), summing to 49 s.", "r²SCAN+rVV10 single point, 9 runs (spin-polarised, light settings): from 8 s (8 atoms, 288 k-points) to 27 s (16 atoms, 144 k-points) on 16 vCPUs (Intel Xeon), summing to 2.5 min.", "r²SCAN+rVV10 relaxation, 17 runs (spin-polarised): from 13 s (4 atoms, 605 k-points, 7 steps) to 5.4 min (16 atoms, 1,000 k-points, 4 steps) on 16 vCPUs (Intel Xeon), summing to 20 min.", "r²SCAN+rVV10 single point with band energies (16 atoms, 1,000 k-points, bands at 206 k-points, spin-polarised): 3.1 min on 16 vCPUs (Intel Xeon).", "r²SCAN+rVV10 single point with density of states (16 atoms, 70 k-points, 560-point k-mesh for the density of states, spin-polarised): 51 s on 16 vCPUs (Intel Xeon).", "r²SCAN+rVV10+SOC single point with density of states (16 atoms, 70 k-points, 560-point k-mesh for the density of states): 2.8 min on 16 vCPUs (Intel Xeon).", "Together these used 8.0 vCPU-hours."]}}